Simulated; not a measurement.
{"formula": "Hf2ZrPd2", "space_group": "P4/mbm", "property": "relaxed structure and formation energy", "method": {"name": "r²SCAN", "program": "dft", "known_error": "On alloys and other crystals with few anions or none in our tests, it missed measured formation enthalpies by 0.05 eV per atom and volumes by 1.5% on average. Its competing phases and elements may have used any of our builds. Put on one zero, their energies agreed within 0.13 meV per atom in nine of ten, but about one magnetic run in fifty ended in another state."}, "notes": ["A learned potential took the relaxation's first steps, and DFT finished it. No distortion of lower symmetry was looked for, except any that an order of spins or orbitals brings, so the crystal may be unstable against one.", "The values with spin–orbit coupling rest on a further run, with no atom moved. All the others leave it out.", "The hull is built from a list of measured and predicted phases of these elements, in the same method. Most of those were relaxed by a learned potential and then loosely by DFT, which in a few left the potential's cell as it was.", "In our tests the cohesive energies of 22 transition metals missed by 0.4 eV per atom on average, and a compound carries its elements' errors in proportion.", "The states at the Fermi level are averaged over about 0.1 eV.", "The formation energy is relative to hcp Hf, ω-Zr (lower in r²SCAN than its usual form) and fcc Pd (ferromagnetic in r²SCAN, unlike the real metal; the moments lower that metal by about 10 meV per Pd atom).", "Our list of phases has no other structure of this formula, so none was compared."], "values": {"formation_energy_eV_per_atom": -0.513, "energy_above_hull_meV_per_atom": 68, "cohesive_energy_eV_per_atom": 5.84, "band_gap_eV": 0.0, "states_at_fermi_level_per_eV_per_atom": 0.76, "unenhanced_sommerfeld_coefficient_mJ_per_K2_per_mol_of_atoms": 1.78, "density_g_per_cm3": 11.31, "volume_Å3_per_atom": 19.42, "magnetic_order": "none", "formation_energy_with_spin_orbit_eV_per_atom": -0.515, "band_gap_with_spin_orbit_eV": 0.0, "states_at_fermi_level_with_spin_orbit_per_eV_per_atom": 0.78, "dimensions_of_bonding": 3, "is_polar": false, "nearest_neighbours_Å": {"Hf–Pd": 2.76, "Zr–Pd": 3.03}, "neighbours": {"Hf": "6 Pd (2 at 2.76 and 4 at 2.83 Å), 2 Hf at 3.28 Å and 4 Zr at 3.30 Å", "Zr": "4 Pd at 3.03 Å, 2 Zr at 3.28 Å and 8 Hf at 3.30 Å", "Pd": "6 Hf (2 at 2.76 and 4 at 2.83 Å), 3 Pd (1 at 2.79 and 2 at 3.28 Å) and 2 Zr at 3.03 Å"}, "lowest_mixture_of_other_formulas": [{"formula": "Hf2Pd", "space_group": "I4/mmm", "share_of_atoms": 0.6, "formation_energy_eV_per_atom": -0.514, "structure_is_from": "the Materials Project"}, {"formula": "ZrPd", "space_group": "Cmcm", "share_of_atoms": 0.4, "formation_energy_eV_per_atom": -0.68, "structure_is_from": "the Materials Project"}], "energy_above_that_mixture_meV_per_atom": 68}, "structure": {"cell": {"a": 7.691, "c": 3.282}, "sites": [["Hf", "4g", 0.1682, 0.6682, 0], ["Zr", "2b", 0, 0, 0.5], ["Pd", "4h", 0.3719, 0.8719, 0.5]], "relaxed_in": "r²SCAN", "before_relaxation": {"source": "a calculated one from the Alexandria database", "space_group": "P4/mbm", "cell": {"a": 7.722, "c": 3.293}, "sites": [["Hf", "4g", 0.1688, 0.6688, 0], ["Zr", "2b", 0, 0, 0.5], ["Pd", "4h", 0.3719, 0.8719, 0.5]]}}, "notes_on_the_results": {"notes": ["No lower state came from starting with parallel or opposed spins."]}, "run_times": {"relaxation_and_ground_state": ["The learned potential PET-MAD, first guess at the structure, which DFT may not use (10 atoms): 14 s on 4 vCPUs (AMD EPYC).", "r²SCAN single point, 10 runs (10 atoms): from 14 s (192 k-points, light settings) to 38 s (192 k-points, spin-polarised, light settings) on 4 vCPUs (Intel Xeon), summing to 4.6 min.", "r²SCAN single point, 6 runs (spin-polarised, light settings): from 16 s (10 atoms, 192 k-points) to 30 s (20 atoms, 96 k-points) on 16 vCPUs (Intel Xeon), summing to 2.1 min.", "r²SCAN relaxation (10 atoms, 192 k-points, 5 steps): 23 s on 4 vCPUs (Intel Xeon).", "r²SCAN single point with band energies (10 atoms, 216 k-points, bands at 138 k-points): 10 s on 16 vCPUs (Intel Xeon).", "r²SCAN single point with density of states (10 atoms, 108 k-points, 864-point k-mesh for the density of states): 32 s on 4 vCPUs (Intel Xeon).", "r²SCAN+SOC single point with density of states (10 atoms, 108 k-points, 864-point k-mesh for the density of states): 37 s on 16 vCPUs (Intel Xeon).", "Together these used 69 vCPU-minutes."]}}